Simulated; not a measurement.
{"formula": "Be4B", "space_group": "P4/nmm", "property": "relaxed structure and ground state", "method": {"name": "MS2", "program": "VASP 6.6.1", "in_general": "The crystal is relaxed with density functional theory in VASP, a plane-wave PAW code, using MS2, a meta-GGA functional, with spin. DFT starts from a learned potential's guess (PET-MAD or PET-OMat) where that lies near the starting structure, and from the starting structure too where the guess goes far. A few collinear magnetic orders are tried wherever a moment survives, and the relaxation keeps the starting symmetry unless such an order lowers it. All this is at 0 K, for perfectly ordered crystals, without zero-point energy, spin–orbit coupling, a Hubbard U or long-range dispersion forces. VASP gives the energies, forces and stresses, and our own optimiser moves the atoms and the cell, with the stress corrected for the finite cutoff. In our tests, runs on one structure settled in states up to 0.17 eV per atom apart, and volumes were up to 8% too small."}, "values": {"volume_Å3_per_atom": 7.78, "density_g_per_cm3": 2.0, "formation_energy_eV_per_atom": 0.009, "band_gap_eV": 0.0, "magnetic_order": "none"}, "structure": {"origin_choice": 2, "cell": {"a": 3.335, "c": 6.992}, "sites": [["Be", "2a", 0.75, 0.25, 0], ["Be", "2c", 0.25, 0.25, 0.4808], ["Be", "4f", 0.75, 0.25, 0.3033], ["B", "2c", 0.25, 0.25, 0.1686]], "relaxed_in": "MS2", "starting_structure": "a measured one from the Crystallography Open Database", "before_relaxation": {"space_group": "P4/nmm", "origin_choice": 2, "cell": {"a": 3.369, "c": 7.05}, "sites": [["Be", "2a", 0.75, 0.25, 0], ["Be", "2c", 0.25, 0.25, 0.481], ["Be", "4f", 0.75, 0.25, 0.304], ["B", "2c", 0.25, 0.25, 0.169]]}}, "measured": ["Measured at an unlisted temperature: a = 3.369 Å and c = 7.050 Å (Becher and Schäfer, Zeitschrift für anorganische und allgemeine Chemie, 1962; COD 1511458). The relaxed volume is 2.8% smaller. In the measured cell, the relaxed fractional coordinates put every atom within 0.01 Å of its measured place."], "notes_on_the_results": {"notes": ["Relaxed Be₄B: space group P4/nmm, 10 atoms in the primitive cell, 7.78 Å³ per atom, 2.00 g/cm³", "Neighbours: Be1 has 4 B at 2.04 Å and 6 Be (2 at 2.12 and 4 at 2.36 Å) [BeB₄ tetrahedron]. Be2 has 12 Be (4 at 2.08, 4 at 2.25 and 4 at 2.37 Å) and 1 B at 2.18 Å. Be3 has 2 B at 1.92 Å and 9 Be at 2.08 to 2.36 Å. B has 9 Be (4 at 1.92, 4 at 2.04 and 1 at 2.18 Å).", "Formation energy: 0.009 eV per atom, from hcp Be (space group P6_3/mmc) and α-rhombohedral B (space group R-3m).", "Magnetism: no moments survive from a start with parallel spins.", "Band gap (MS2): none, so it is a metal. The density of states at the Fermi level, averaged over about 0.1 eV, is 0.09 per eV per atom."]}, "run_times": {"this_calculation": ["VASP, MS2 single point, 2 runs (10 atoms): 16 s (64 k-points, spin-polarised, light settings) and 46 s (576 k-points) on 4 vCPUs.", "The learned potential PET-OMat, finite-difference Hessian to precondition DFT's relaxation, 2 runs (10 atoms): 8 to 10 s each on 4 vCPUs.", "VASP, MS2 relaxation, 2 runs (10 atoms, 3 steps): 40 s (294 k-points) and 50 s (576 k-points) on 4 vCPUs.", "VASP, MS2 single point with band energies (10 atoms, 576 k-points, bands at 148 k-points): 72 s on 4 vCPUs (AMD EPYC).", "Together these used 16 vCPU-minutes."]}}